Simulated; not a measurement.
{"step": "Ni(Cp)* → Ni* + (Cp)*", "abbreviations": {"Cp": "cyclopentadienyl, C5H5"}, "face": "Ni₂Al₃(10-11)", "about": "Part of a network of reactions for the thermal atomic layer deposition of Ni2Al3 on itself. The slab was cut from the crystal at rev-vdW-DF2's lattice (a = 4.023, c = 4.895 Å), and is 8.5 Å thick, with its lowest 56% of atoms held and Al outermost. In rev-vdW-DF2 it had the lowest surface energy of 27 endings of 9 low-index faces that aren't polar, each in its smallest cell, at chemical potentials midway between those of the film's equilibria with its two neighbouring solids. In rev-vdW-DF2's tests of this slab with Cl, CO and an adatom, a finer k-mesh than the energies' moved an energy of adsorption by up to 0.01 eV (0.9%), a wider cell (where the site was the same) by 0.01 eV (0.9%), and more held layers by 0.04 eV (2.9%), where the percentages are of those energies' mean size.", "method": "Plane-wave PAW DFT in our DFT code. rev-vdW-DF2 made the structures and vibrations, from starts that learned potentials proposed, and r²SCAN+rVV10, optB88-vdW and RPBE are single points on those structures. optB88-vdW is close kin to rev-vdW-DF2, so their agreement shows little, and RPBE has no dispersion, so it binds large fragments too weakly. A star marks what is adsorbed. Each fragment is alone in its cell on a clean face, where a film that grows is crowded and rough. Energies are electronic, with no zero-point energy unless they say so. The slab is Al60Ni30, with its lowest 50 atoms held, in a cell of 1.21 nm² by 25 Å, with a dipole correction. Its k-mesh is 2×2 shifted for structures and 3×3 for energies, which are extrapolated from a Gaussian smearing of 0.2 eV. Each energy had a search for lower electronic states. rev-vdW-DF2's also tested for a magnet, and the other methods have spin only where it found one. Wavenumbers are with the slab held still, so by the reduced mass the stretch of a bond to one of its atoms is too low, by up to about half where that atom is much the lighter. Reactants and products are each at their lowest found, and apart, from runs that aren't among those timed here. Atoms count as bonded within 1.22 times the sum of their covalent radii plus 0.1 Å, and hollows of different stacking aren't told apart.", "search": "The learned potential PET-MAD began 32 scans, and refined the lowest, which it also tried at 24 other places. Another learned potential climbed from 32 copies of the lowest tops. DFT tried 3 of the lowest paths, and a lower one may exist. Moves between sites and conformers are taken to be faster than the step. One calculator jumped between all these structures, which is the likely cause of any warning on its trajectory's energy.", "known_errors": ["Against 15 barriers of small molecules on Ru, Rh, Ir and NiAl, derived from measurements (three are those of functionals that match molecular beams, one of them RPBE), the mean absolute error was 0.41 eV (46% of the mean size) in rev-vdW-DF2, 0.50 (55%) in r²SCAN+rVV10, 0.35 (39%) in optB88-vdW and 0.16 (18%) in RPBE. On average rev-vdW-DF2 put the 7 from the gas 0.56 eV (77%) too low, the 5 splittings on the surface 0.29 eV (31%) too low and the 3 recombinations 0.28 eV (22%) too high. In rev-vdW-DF2, 29 differences between them of over 0.2 eV (0.87 on average) were 58% off, and 86% had the right sign. So rev-vdW-DF2 missed our pass mark (0.2 eV and 25%, with differences under 50% off and 85% right in sign). RPBE met it. Trends between faces are barely tested. No measured case had a halogen, a precursor or a large ligand, or was on Mo or a silicide.", "In all 26 whole reactions that were checked against tabulated enthalpies (of metal halides, carbonyls and RuO₄), all four methods put the way from the gaseous precursor to the film too far uphill, by a mean 1.6 to 1.9 eV a molecule (47% to 57% of the mean size). Their spread doesn't show this error, and how it's shared among the steps is unknown.", "A random 162 steps were searched again on PET-MAD alone, about three times as hard and from another seed. In rev-vdW-DF2 its top was over 0.1 eV lower (about 14% of a typical barrier) in 24, and that much higher in 11. Only 10 of the lower ones were converged saddles that lead to the products, and those were at most 0.5 eV lower.", "As a test of the program alone, VASP made r²SCAN+rVV10 single points on the same structures for 1099 steps of smaller fragments without spin. Its barriers differed from our DFT code's by a mean 0.004 eV (0.6% of their mean size), and by at most 0.03."], "outcome": "The top is a saddle that was converged on DFT's forces, with a negative curvature along its mode. DFT relaxations from its two sides gave the structures before and after it. Those could stop at 0.05 eV/Å, so either may be a shelf and no true minimum.", "top_above_the_reactants_eV": {"rev-vdW-DF2": 1.43, "r²SCAN+rVV10": 1.73, "optB88-vdW": 1.36, "RPBE": 1.75, "range": "0.39 eV, 25% of their mean size (0.37 eV without RPBE)"}, "reaction_energy_eV": {"rev-vdW-DF2": 0.71, "r²SCAN+rVV10": 1.11, "optB88-vdW": 0.59, "RPBE": 0.89, "range": "0.52 eV, 63% of their mean size (0.52 eV without RPBE)", "signs": "agree"}, "rates": {"about": "By transition-state theory, at kT/h over the highest in free energy of the top and the two sides, with no tunnelling, diffusion or count of equivalent paths. Where two fragments meet, a constant is per site, and is to be multiplied by both coverages. The adsorbate's atoms vibrate harmonically on a rigid slab, with imaginary modes and those under 50 cm⁻¹ raised to that, which understates the entropy of what is loosely bound.", "°C": [200, 300, 400], "forward": {"rev-vdW-DF2_zero_point_change_to_the_top_eV": -0.13, "rev-vdW-DF2_prefactor_over_the_top_at_300_°C_per_s": "4.4e+11", "log10_rate_constant_per_s": {"rev-vdW-DF2": [-2.2, 0.2, 1.9], "r²SCAN+rVV10": [-5.3, -2.4, -0.2], "optB88-vdW": [-1.5, 0.8, 2.5], "RPBE": [-5.6, -2.6, -0.4], "range": [4.1, 3.4, 2.9], "range_without_RPBE": [3.8, 3.2, 2.7]}}, "backward": {"rev-vdW-DF2_zero_point_change_to_the_top_eV": -0.06, "rev-vdW-DF2_prefactor_over_the_top_at_300_°C_per_s": "5.5e+12", "log10_rate_constant_per_s": {"rev-vdW-DF2": [5.6, 6.9, 7.8], "r²SCAN+rVV10": [6.8, 7.8, 8.6], "optB88-vdW": [5.0, 6.4, 7.4], "RPBE": [4.1, 5.7, 6.8], "range": [2.7, 2.1, 1.8], "range_without_RPBE": [1.8, 1.4, 1.2]}}}, "in_rev-vdW-DF2": {"apart": {"Ni(Cp)*": "Ni to 4 Al", "Ni*": "Ni to 4 Al", "(Cp)*": "C to 1 Al (×3)"}, "along_the_path": {"before": {"eV_against_the_top_on_the_structures_mesh": -0.02, "parting_Ni1–C8_Å": 2.29, "bonded": "Ni to 4 Al; C to 1 Al (×4)"}, "top": {"eV_against_the_top_on_the_structures_mesh": 0.0, "parting_Ni1–C8_Å": 2.28, "bonded": "Ni to 4 Al; C to 1 Al (×4)"}, "after": {"eV_against_the_top_on_the_structures_mesh": -0.11, "parting_Ni1–C8_Å": 3.09, "bonded": "Ni to 4 Al; C to 1 Al (×3)"}}, "at_the_top": {"bonds_to_the_slab_Å": {"Ni1–Al(s)": [2.28, 2.33, 2.38, 2.45], "C2–Al(s)": [2.09], "C4–Al(s)": [2.26], "C8–Al(s)": [2.3], "C10–Al(s)": [2.05]}, "own_bonds_Å": {"C2–C4": 1.52, "C4–C6": 1.39, "Ni1–C8": 2.28, "C6–C8": 1.44, "C2–C10": 1.57, "C8–C10": 1.57}, "bader_charge_e": -3.58, "bader_charges_e": {"Ni1": -1.64, "C2": -0.57, "C4": -0.39, "C6": -0.05, "C8": -0.38, "C10": -0.63}, "work_function_eV": {"clean": 3.87, "with_it": 3.72}, "largest_move_of_a_slab_atom_Å": 0.29, "wavenumbers_cm-1": "76i 128 142 161 168 205 238 246 335 424 489 634 703 746 783 825 861 895 921 961 978 995 1052 1118 1181 1213 1316 1417 2832 2877 2899 3045 3070", "structure_Å": "Ni1 0.00 0.00 1.37; C2 3.98 -2.33 1.93; H3 4.46 -2.93 2.73; C4 4.11 -0.85 2.22; H5 5.04 -0.40 2.59; C6 2.87 -0.30 2.51; H7 2.72 0.72 2.87; C8 1.78 -1.17 2.17; H9 0.91 -1.16 2.86; C10 2.43 -2.57 1.87; H11 2.11 -3.30 2.64; Al(s) 1.51 -0.87 -0.10; Al(s) -1.80 1.10 0.13; Al(s) 0.79 1.82 0.05; Al(s) -1.20 -1.50 0.06; Al(s) 4.91 -2.88 0.14; Al(s) 4.23 -0.14 0.08; Al(s) 2.12 -3.53 0.09"}}, "run_times": ["a search for a fragment's poses with the learned potential PET-MAD (101 atoms): 1,367 s on 16 vCPUs (Intel Xeon).", "a search for a step's saddles with the learned potential PET-MAD (101 atoms): 1,458 s on 16 vCPUs (Intel Xeon).", "rev-vdW-DF2 search for a saddle and its ends in our DFT code, with the learned potential PET-MAD choosing the steps, 2 runs (101 atoms): 1,277 to 1,829 s each on 16 vCPUs (AMD EPYC, Intel Xeon).", "rev-vdW-DF2 relaxation of a slab in our DFT code (90 atoms): 31 s on 16 vCPUs (AMD EPYC).", "rev-vdW-DF2 single point on a slab in our DFT code, with a search for lower electronic states, 3 runs (90 to 101 atoms): 43 to 650 s each on 16 vCPUs (AMD EPYC, Intel Xeon).", "r²SCAN+rVV10 single point on a slab in our DFT code, with a search for lower electronic states, 2 runs (90 to 101 atoms): 115 to 135 s each on 16 vCPUs (AMD EPYC).", "optB88-vdW single point on a slab in our DFT code, with a search for lower electronic states, 2 runs (90 to 101 atoms): 32 to 145 s each on 16 vCPUs (AMD EPYC, Intel Xeon).", "RPBE single point on a slab in our DFT code, with a search for lower electronic states, 2 runs (90 to 101 atoms): 42 to 76 s each on 16 vCPUs (AMD EPYC, Intel Xeon).", "searches for saddles and their ends with a learned potential, and not DFT (101 atoms): 15 s on one shared H100.", "rev-vdW-DF2 force constants of an adsorbate by finite differences in our DFT code, 2 runs (101 atoms): 598 to 979 s each on 16 vCPUs (AMD EPYC, Intel Xeon)."]}